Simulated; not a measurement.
{"formula": "Pd7SnBi2As2", "space_group": "I4/mmm", "property": "optical response and colour of a metal", "method": {"name": "r²SCAN", "program": "dft", "known_error": "In our tests on 21 metals, its reflectance near 633 nm missed the measured one by 4 percentage points in the median, but by 19 to 28 in copper, TiN and AuAl₂, and in an earlier test by 38 in VN."}, "notes": ["The spectrum is that of independent particles, without local fields or spin–orbit coupling. The free electrons' damping isn't calculated, but taken as 0.1 eV. The transitions between bands are smeared by 0.1 eV, and their lifetimes, which would smooth peaks and dips, are left out.", "A reflectance is a flat surface's at normal incidence, and the colour is that of its mirror reflection in daylight. They and ε are means over polarisations. The film is free-standing and has that mean ε, and the sunlight is AM1.5G. The sphere is far smaller than the wavelength, and a value for a range is a mean over photon energy.", "The lowest plasmon is taken as the first energy at which ε₁ rises through zero with an ε₂ under 2, or under 5 if that zero is sharp. The strongest peak of energy loss can lie far higher. Over 8 eV ε₁ often grazes zero, so the plasmon can be many eV wide, and another zero could have counted. Its energy hasn't been tested against measurement."], "caution": "The crystal's structure or ground state is in some doubt; see the notes after the results.", "structure": {"cell": {"a": 3.962, "c": 30.426}, "sites": [["Pd", "2a", 0, 0, 0], ["Pd", "4e", 0, 0, 0.1956], ["Pd", "8g", 0, 0.5, 0.0679], ["Sn", "2b", 0, 0, 0.5], ["Bi", "4e", 0, 0, 0.2877], ["As", "4e", 0, 0, 0.1157]], "relaxed_in": "r²SCAN", "starting_structure": "a calculated one from the Alexandria database"}, "values": {"unscreened_plasma_energy_of_free_electrons_eV": 4.38, "least_unscreened_plasma_energy_over_polarisations_eV": 1.59, "polarisation_of_plasmon_and_onset": "across c", "lowest_plasmon_eV": 14.04, "interband_onset_eV": null, "reflectance_percent": {"450 nm": 63, "550 nm": 69, "633 nm": 71, "650 nm": 70}, "permittivity_at_633_nm": {"ε1": -16, "ε2": 25}, "interband_ε2": {"0.5 eV": 62, "0.75 eV": 44, "1 eV": 43, "1.25 eV": 49, "1.5 eV": 41, "2 eV": 23, "3 eV": 9.1, "5 eV": 5.1}, "plasmonic_quality_−ε1/ε2_at_633_nm": 0.62, "colour_CIELAB": {"L*": 86, "a*": 0, "b*": 5, "C*": 5}, "sunlight_absorbed_by_an_opaque_piece_percent": 32, "daylight_through_a_10_nm_film_percent": 21, "width_of_hyperbolic_range_eV": 0.04, "absorption_of_a_small_sphere_in_water_um2_per_um3": {"400 to 700 nm": 16, "700 to 1350 nm": 3.3}, "mean_interband_ε2_from_800_to_2500_nm": 47}, "ground_state": {"method": "r²SCAN", "program": "dft", "energy_above_hull_meV_per_atom": 34, "magnetic_order": "none"}, "notes_on_the_results": {"notes": ["The free electrons' plasma energy is 4.38 eV (5.2 across c and 1.6 along c). The plasmon is given for light polarised across c, where the crystal conducts best. That polarisation's ε₁ first rises through zero at 7.46 eV, but with an ε₂ of 2.7 that is too damped to count as a plasmon. With such a loss a zero counts only if its width is under a fifth of its energy, and this one's width is 5.21 eV. The lowest zero that is sharp, or has little loss, is the plasmon at 14.04 eV.", "For light polarised across c, the ε₂ of the transitions between bands is already over 1 at 0.3 eV, the lowest energy that is looked at, so no onset is given. A clear window, in which it stays under 1 just above the plasmon, is looked for only where the plasmon lies under 5 eV.", "At 633 nm, depending on the polarisation, it reflects 72% across c and 68% along c, a contrast of 4 points.", "The absorption of a small sphere of it in water has no strong, clear peak between 0.5 and 5 eV, but rises to 87 μm² per μm³ by 5 eV. The sphere's plasmon needs ε₁ near −3.5 and a small ε₂.", "From 0.3 eV, the lowest energy that is looked at, to 1.37 eV, ε₁ is negative for one polarisation and positive for another, and that is the widest of several such stretches. But to count as hyperbolic it has to be larger in size than ε₂ in both, and no such range is 0.05 eV wide. Within that stretch it comes nearest at 0.40 eV, where ε is −133 + 115i across c and 55 + 55i along c.", "The remaining notes are on the crystal's structure and ground state.", "The crystal's relaxation moved far from the starting structure.", "The crystal's relaxation began in space group C2/m with 12 atoms in the primitive cell, and ended within 0.03 Å of the higher symmetry of space group I4/mmm."]}, "run_times": {"this_property": ["r²SCAN single point with independent-particle optics (12 atoms, 288 k-points, 144-point k-mesh for the optics, 208 bands, k·p interpolation between the k-points): 1.8 min on 16 vCPUs (Intel Xeon)."]}}